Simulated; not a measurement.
{"formula": "ScRhSi", "space_group": "Pnma", "property": "electric field gradients and quadrupole couplings", "method": {"name": "r²SCAN", "program": "dft", "known_error": "In our tests on 74 crystals, 83 quadrupole couplings of various elements lay typically 10% from the measured ones, and within 25% four times in five, though small ones can be far off."}, "notes": ["The gradients are for atoms at rest. Vzz is the tensor's principal value of largest size. A coupling is the size of eQVzz/h, for the isotope's tabulated quadrupole moment Q (Stone, IAEA, INDC(NDS)-0833, 2021)."], "caution": "Some of these results are doubtful; see the notes after them.", "values": {"sites": {"Sc": {"Vzz_1e21_V_per_m2": -1.48, "asymmetry": 0.56, "Vzz_axis": "towards a neighbouring Rh", "isotope": "45Sc", "quadrupole_coupling_size_MHz": 7.88, "highest_NQR_line_MHz": 1.63}, "Rh": {"Vzz_1e21_V_per_m2": 4.62, "asymmetry": 0.87}, "Si": {"Vzz_1e21_V_per_m2": 1.93, "asymmetry": 0.25}}}, "structure": {"cell": {"a": 6.513, "b": 4.059, "c": 7.22}, "sites": [["Sc", "4c", 0.0074, 0.25, 0.1905], ["Rh", "4c", 0.1558, 0.25, 0.5636], ["Si", "4c", 0.2872, 0.25, 0.8865]], "relaxed_in": "r²SCAN", "starting_structure": "a calculated one from the Materials Project"}, "ground_state": {"method": "r²SCAN", "program": "dft", "energy_above_hull_meV_per_atom": 0, "magnetic_order": "none"}, "notes_on_the_results": {"notes": ["At Rh and Si, a coarser mesh of k-points may change the gradient by up to a quarter, or by 0.04 × 10²¹ V/m² where it is small.", "Where the asymmetry is near 1, Vzz's sign and axis say little.", "The remaining notes are on the crystal's structure and ground state.", "Learned potentials relaxed some other structures of this formula and put them higher, and DFT didn't calculate them, so one may still be lower."]}, "run_times": {"this_property": ["r²SCAN single point with electric field gradients (12 atoms, 924 k-points): 7 s on 16 vCPUs (AMD EPYC).", "r²SCAN single point with electric field gradients (12 atoms, 450 k-points): 17 s on 4 vCPUs (AMD EPYC).", "Together these used 3.0 vCPU-minutes."]}}